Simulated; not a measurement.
{"formula": "C26H26F2O2Ti", "space_group": "C2", "property": "electric field gradients and quadrupole couplings", "method": {"name": "r²SCAN+rVV10", "program": "dft", "known_error": "In our tests on 74 crystals, 83 quadrupole couplings of various elements lay typically 10% from the measured ones, and within 25% four times in five, though small ones can be far off."}, "notes": ["The gradients are for atoms at rest. Vzz is the tensor's principal value of largest size. A coupling is the size of eQVzz/h, for the isotope's tabulated quadrupole moment Q (Stone, IAEA, INDC(NDS)-0833, 2021). A site's number counts its element's sites in the structure's order.", "Our tests had no ²H. Where water or a CH₃, NH₃ or NH₄ group turns, a measured coupling is an average, and can be far smaller.", "The remaining notes are on the crystal's structure and ground state.", "In a crystal of molecules, the gap in r²SCAN+rVV10 was typically 35 to 45% narrower than by G₀W₀ in our tests."], "caution": "Some of these results are doubtful; see the notes after them.", "structure": {"cell": {"a": 20.609, "b": 5.613, "c": 8.891, "beta": 91.21}, "sites": [["Ti", "2a", 0, -0.0019, 0], ["H", "4c", 0.049, 0.5791, 0.8097], ["H", "4c", 0.0528, 0.0816, 0.5335], ["H", "4c", 0.0586, 0.2285, 0.2818], ["H", "4c", 0.068, 0.5332, 0.0702], ["H", "4c", 0.0866, 0.194, 0.7016], ["H", "4c", 0.0786, 0.6529, 0.4573], ["H", "4c", 0.1354, 0.9372, 0.1298], ["H", "4c", 0.1675, 0.3541, 0.4469], ["H", "4c", 0.1653, 0.3716, 0.0202], ["H", "4c", 0.1814, 1.0236, 0.8085], ["H", "4c", 0.2071, 0.5761, 0.1425], ["H", "4c", 0.236, 0.8917, 0.384], ["H", "4c", 0.2508, 0.4102, 0.0065], ["C", "4c", 0.0107, 0.7104, 0.804], ["C", "4c", 0.0134, 0.9323, 0.7297], ["C", "4c", 0.0466, 0.0489, 0.2472], ["C", "4c", 0.0518, 0.6858, 0.1327], ["C", "4c", 0.0699, 0.0306, 0.6464], ["C", "4c", 0.0871, 0.8942, 0.1659], ["C", "4c", 0.1207, 0.668, 0.532], ["C", "4c", 0.1247, 0.8557, 0.6343], ["C", "4c", 0.1705, 0.5007, 0.5263], ["C", "4c", 0.1789, 0.8754, 0.7305], ["C", "4c", 0.2101, 0.4053, 0.0835], ["C", "4c", 0.2245, 0.519, 0.6213], ["C", "4c", 0.2286, 0.7075, 0.7236], ["O", "4c", 0.2166, 0.2145, 0.188], ["F", "4c", 0.063, 0.2166, 0.9461]], "relaxed_in": "r²SCAN+rVV10", "starting_structure": "a measured one from the Crystallography Open Database"}, "values": {"sites": {"Ti": {"Vzz_1e21_V_per_m2": 3.44, "asymmetry": 0.16, "Vzz_axis": "at 83° to its shortest bond (to F)", "isotope": "49Ti", "quadrupole_coupling_size_MHz": 20.5, "highest_NQR_line_MHz": 4.39}, "H1": {"Vzz_1e21_V_per_m2": 2.93, "asymmetry": 0.04, "isotope": "2H", "quadrupole_coupling_size_MHz": 0.202, "highest_NQR_line_MHz": 0.154}, "H2": {"Vzz_1e21_V_per_m2": 2.74, "asymmetry": 0.03, "isotope": "2H", "quadrupole_coupling_size_MHz": 0.189, "highest_NQR_line_MHz": 0.144}, "H3": {"Vzz_1e21_V_per_m2": 2.95, "asymmetry": 0.06, "isotope": "2H", "quadrupole_coupling_size_MHz": 0.204, "highest_NQR_line_MHz": 0.156}, "H4": {"Vzz_1e21_V_per_m2": 2.86, "asymmetry": 0.05, "isotope": "2H", "quadrupole_coupling_size_MHz": 0.198, "highest_NQR_line_MHz": 0.151}, "H5": {"Vzz_1e21_V_per_m2": 2.7, "asymmetry": 0.05, "isotope": "2H", "quadrupole_coupling_size_MHz": 0.187, "highest_NQR_line_MHz": 0.142}, "H6": {"Vzz_1e21_V_per_m2": 2.87, "asymmetry": 0.08, "isotope": "2H", "quadrupole_coupling_size_MHz": 0.199, "highest_NQR_line_MHz": 0.153}, "H7": {"Vzz_1e21_V_per_m2": 2.93, "asymmetry": 0.04, "isotope": "2H", "quadrupole_coupling_size_MHz": 0.203, "highest_NQR_line_MHz": 0.154}, "H8": {"Vzz_1e21_V_per_m2": 2.86, "asymmetry": 0.06, "isotope": "2H", "quadrupole_coupling_size_MHz": 0.197, "highest_NQR_line_MHz": 0.151}, "H9": {"Vzz_1e21_V_per_m2": 2.7, "asymmetry": 0.08, "isotope": "2H", "quadrupole_coupling_size_MHz": 0.186, "highest_NQR_line_MHz": 0.143}, "H10": {"Vzz_1e21_V_per_m2": 2.91, "asymmetry": 0.1, "isotope": "2H", "quadrupole_coupling_size_MHz": 0.201, "highest_NQR_line_MHz": 0.156}, "H11": {"Vzz_1e21_V_per_m2": 2.68, "asymmetry": 0.08, "isotope": "2H", "quadrupole_coupling_size_MHz": 0.185, "highest_NQR_line_MHz": 0.143}, "H12": {"Vzz_1e21_V_per_m2": 2.86, "asymmetry": 0.07, "isotope": "2H", "quadrupole_coupling_size_MHz": 0.197, "highest_NQR_line_MHz": 0.151}, "H13": {"Vzz_1e21_V_per_m2": 2.68, "asymmetry": 0.08, "isotope": "2H", "quadrupole_coupling_size_MHz": 0.185, "highest_NQR_line_MHz": 0.142}, "C1": {"Vzz_1e21_V_per_m2": 2.18, "asymmetry": 0.32}, "C2": {"Vzz_1e21_V_per_m2": 2.79, "asymmetry": 0.09}, "C3": {"Vzz_1e21_V_per_m2": 1.73, "asymmetry": 0.12}, "C4": {"Vzz_1e21_V_per_m2": 2.45, "asymmetry": 0.4}, "C5": {"Vzz_1e21_V_per_m2": -0.92, "asymmetry": 0.93}, "C6": {"Vzz_1e21_V_per_m2": 2.63, "asymmetry": 0.25}, "C7": {"Vzz_1e21_V_per_m2": 2.2, "asymmetry": 0.22}, "C8": {"Vzz_1e21_V_per_m2": 2.84, "asymmetry": 0.36}, "C9": {"Vzz_1e21_V_per_m2": 3.12, "asymmetry": 0.1}, "C10": {"Vzz_1e21_V_per_m2": 1.76, "asymmetry": 0.22}, "C11": {"Vzz_1e21_V_per_m2": 4.41, "asymmetry": 0.13}, "C12": {"Vzz_1e21_V_per_m2": 2.07, "asymmetry": 0.32}, "C13": {"Vzz_1e21_V_per_m2": -3.64, "asymmetry": 0.19}, "O": {"Vzz_1e21_V_per_m2": 17.4, "asymmetry": 0.72, "isotope": "17O", "quadrupole_coupling_size_MHz": 10.8, "highest_NQR_line_MHz": 2.99}, "F": {"Vzz_1e21_V_per_m2": 7.47, "asymmetry": 0.89}}}, "ground_state": {"method": "r²SCAN+rVV10", "program": "dft", "energy_above_hull_meV_per_atom": 191, "magnetic_order": "none"}, "notes_on_the_results": {"notes": ["Where the asymmetry is near 1, Vzz's sign and axis say little."]}, "run_times": {"this_property": ["r²SCAN+rVV10 single point with electric field gradients (57 atoms, 100 k-points): 39 s on 16 vCPUs (AMD EPYC)."]}}